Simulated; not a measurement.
{"formula": "K2TlNpO5", "space_group": "Immm", "property": "relaxed structure and formation energy", "method": {"name": "r²SCAN", "program": "dft", "known_error": "On compounds of Pa to Cm in our tests, with or without rVV10, it missed over 50 measured formation enthalpies by 0.07 to 0.08 eV per atom and 147 volumes by 2.2% on average."}, "notes": ["A learned potential took the relaxation's first steps, and DFT finished it. No distortion of lower symmetry was looked for, except any that an order of spins or orbitals brings, so the crystal may be unstable against one.", "The values with spin–orbit coupling rest on a further run, with no atom moved. All the others leave it out. With Pa to Cm we haven't tested the coupling's effect on the formation energy against measurement, and it can differ much between functionals and between programs.", "The hull is built from a list of measured and predicted phases of these elements, in the same method. Most of those were relaxed by a learned potential and then loosely by DFT, which in a few left the potential's cell as it was.", "In our tests the cohesive energies of Th to Cm missed by up to 1 eV per atom.", "Without spin–orbit coupling, which lowers free atoms of Tl, Pb, Bi and Po, the cohesive energy is too high.", "A label such as O1 counts that element's sites, in the structure's order.", "The formation energy is relative to bcc K, hcp Tl, α-Np and O₂ molecules.", "Our list of phases has no other structure of this formula, so none was compared.", "Neptunium has no stable isotope, so this crystal is radioactive.", "Where empty 5f levels set the gap, that in r²SCAN can be far narrower than a hybrid functional's, and we haven't tested it against measurement.", "With spin–orbit coupling a gap in r²SCAN is usually too narrow, so it needn't be nearer the real one than the gap without."], "structure": {"cell": {"a": 4.325, "b": 6.255, "c": 12.278}, "sites": [["K", "4i", 0, 0, 0.2744], ["Tl", "2b", 0, 0.5, 0.5], ["Np", "2d", 0.5, 0, 0.5], ["O", "2c", 0.5, 0.5, 0], ["O", "8l", 0, 0.2835, 0.1138]], "relaxed_in": "r²SCAN", "before_relaxation": {"source": "a calculated one from the Alexandria database", "space_group": "Immm", "cell": {"a": 4.346, "b": 6.369, "c": 12.466}, "sites": [["K", "4i", 0, 0, 0.2734], ["Tl", "2b", 0, 0.5, 0.5], ["Np", "2d", 0.5, 0, 0.5], ["O", "2c", 0.5, 0.5, 0], ["O", "8l", 0, 0.2847, 0.1133]]}}, "values": {"formation_energy_eV_per_atom": -2.186, "energy_above_hull_meV_per_atom": 98, "cohesive_energy_eV_per_atom": 4.67, "band_gap_eV": 1.17, "gap_is_direct": false, "least_direct_gap_eV": 1.24, "density_g_per_cm3": 6.0, "volume_Å3_per_atom": 18.45, "magnetic_order": "none", "formation_energy_with_spin_orbit_eV_per_atom": -2.205, "band_gap_with_spin_orbit_eV": 0.78, "least_direct_gap_with_spin_orbit_eV": 0.93, "dimensions_of_bonding": 3, "is_polar": false, "nearest_neighbours_Å": {"Np–O": 1.95, "K–O": 2.65, "Tl–O": 3.13}, "neighbours": {"K": "7 O (2 at 2.65, 1 at 2.77 and 4 at 2.90 Å)", "Tl": "10 O at 3.13 Å", "Np": "6 O (4 at 1.95 and 2 at 2.16 Å) [NpO₆ octahedron, uneven bonds]", "O1": "2 Np at 2.16 Å (180° apart), 2 K at 2.77 Å and 2 Tl at 3.13 Å", "O2": "1 Np at 1.95 Å, 3 K (1 at 2.65 and 2 at 2.90 Å) and 2 Tl at 3.13 Å"}, "shortest_distances_of_other_pairs_Å": {"K–Np": 3.51, "Tl–Np": 3.8, "K–K": 3.85}, "lowest_mixture_of_other_formulas": [{"formula": "K2NpO4", "space_group": "I4/mmm", "share_of_atoms": 0.778, "formation_energy_eV_per_atom": -2.722, "structure_is_from": "the Materials Project"}, {"formula": "Tl4O3", "space_group": "P2_1/m", "share_of_atoms": 0.13, "formation_energy_eV_per_atom": -0.727, "structure_is_from": "the Materials Project"}, {"formula": "Tl2O3", "space_group": "Ia-3", "share_of_atoms": 0.093, "formation_energy_eV_per_atom": -0.783, "structure_is_from": "the Materials Project"}], "energy_above_that_mixture_meV_per_atom": 98}, "notes_on_the_results": {"notes": ["Through its 10 O, Tl shares faces with 2 Tl and 4 Np, and corners with 2 Tl. Through its 6 O, Np shares faces with 4 Tl, and corners with 2 Np (Np–O–Np 180°). That count leaves out K.", "No moments survive from a start with parallel spins.", "The band gap is indirect, from the zone-boundary point k = (0, 0.5, 0.5) to the zone-boundary point k = (0.5, 0.5, 0). The least direct gap lies at the zone-boundary point k = (0, 0.5, 0.5). Here k is in the reciprocal axes of the conventional cell."]}, "run_times": {"relaxation_and_ground_state": ["The learned potential PET-OMat, first guess at the structure, which DFT may not use (9 atoms): 6 s on 4 vCPUs (AMD EPYC).", "r²SCAN single point, 2 runs (9 atoms): 13 s (48 k-points) and 29 s (72 k-points, spin-polarised) on 4 vCPUs (Intel Xeon).", "r²SCAN single point (9 atoms, 72 k-points, spin-polarised): 19 s on 16 vCPUs (Intel Xeon).", "r²SCAN relaxation (9 atoms, 72 k-points, 7 steps): 48 s on 4 vCPUs (Intel Xeon).", "r²SCAN relaxation (9 atoms, 243 k-points, 2 steps): 5 s on 16 vCPUs (AMD EPYC).", "r²SCAN single point with band energies, 2 runs (9 atoms, 72 k-points): 11 s (bands at 31 k-points) and 17 s (bands at 81 k-points) on 4 vCPUs (Intel Xeon).", "r²SCAN+SOC single point with band energies (9 atoms, 48 k-points, bands at 11 k-points): 71 s on 4 vCPUs (Intel Xeon).", "r²SCAN+SOC single point with band energies (9 atoms, 48 k-points, with a search for the band edges over many further k-points): 33 s on 16 vCPUs (AMD EPYC).", "Together these used 28 vCPU-minutes."]}}